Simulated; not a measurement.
{"formula": "RbLiO", "space_group": "Pnma", "property": "electric field gradients and quadrupole couplings", "method": {"name": "r²SCAN", "program": "dft", "known_error": "In our tests on 74 crystals, 83 quadrupole couplings of various elements lay typically 10% from the measured ones, and within 25% four times in five, though small ones can be far off."}, "notes": ["The gradients are for atoms at rest. Vzz is the tensor's principal value of largest size. A coupling is the size of eQVzz/h, for the isotope's tabulated quadrupole moment Q (Stone, IAEA, INDC(NDS)-0833, 2021).", "The remaining notes are on the crystal's structure and ground state.", "The gap in r²SCAN is typically 20 to 30% too narrow, by our tests."], "caution": "Some of these results are doubtful; see the notes after them.", "structure": {"cell": {"a": 6.525, "b": 3.494, "c": 8.88}, "sites": [["Rb", "4c", 0.0027, 0.25, 0.1789], ["Li", "4c", 0.3977, 0.25, 0.0023], ["O", "4c", 0.187, 0.25, 0.5478]], "relaxed_in": "r²SCAN", "starting_structure": "a measured one from the Crystallography Open Database"}, "values": {"sites": {"Rb": {"Vzz_1e21_V_per_m2": 3.88, "asymmetry": 0.92, "isotope": "87Rb", "quadrupole_coupling_size_MHz": 12.5, "highest_NQR_line_MHz": 7.1}, "Li": {"Vzz_1e21_V_per_m2": 0.55, "asymmetry": 0.51, "Vzz_axis": "at 84° to its shortest bond (to O)", "isotope": "7Li", "quadrupole_coupling_size_MHz": 0.531, "highest_NQR_line_MHz": 0.277}, "O": {"Vzz_1e21_V_per_m2": 3.24, "asymmetry": 0.05, "isotope": "17O", "quadrupole_coupling_size_MHz": 2.01, "highest_NQR_line_MHz": 0.602}}}, "ground_state": {"method": "r²SCAN", "program": "dft", "energy_above_hull_meV_per_atom": 0, "magnetic_order": "none"}, "notes_on_the_results": {"notes": ["Where the asymmetry is near 1, Vzz's sign and axis say little."]}, "run_times": {"this_property": ["r²SCAN single point with electric field gradients (12 atoms, 192 k-points): 9 s on 4 vCPUs (AMD EPYC)."]}}